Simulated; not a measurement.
{"formula": "ScCrPd14", "space_group": "P4/mmm", "property": "relaxed structure and formation energy", "method": {"name": "r²SCAN", "program": "dft", "known_error": "On magnetic metals in our tests, it missed measured formation enthalpies by 0.08 eV per atom and volumes by 2% on average. Its competing phases and elements may have used any of our builds. Put on one zero, their energies agreed within 0.13 meV per atom in nine of ten, but about one magnetic run in fifty ended in another state."}, "notes": ["A learned potential took the relaxation's first steps, and DFT finished it. No distortion of lower symmetry was looked for, except any that an order of spins or orbitals brings, so the crystal may be unstable against one.", "The hull is built from a list of measured and predicted phases of these elements, in the same method. Most of those were relaxed by a learned potential and then loosely by DFT, which in a few left the potential's cell as it was.", "In our tests the cohesive energies of 22 transition metals missed by 0.4 eV per atom on average, and a compound carries its elements' errors in proportion.", "The states at the Fermi level are averaged over about 0.1 eV.", "A label such as Pd1 counts that element's sites, in the structure's order.", "Our list of phases has no other structure of this formula, so none was compared.", "r²SCAN puts the magnetic metals Cr, Fe and Co too low in energy beside many of their compounds, so one that has been made can seem unstable, most of all where that element is among its competing phases. In our tests, the formation energies of CoSb, Co₂P, Zr₂Co, HfCo₂, FeGe, FeSi and Cr₃Si lay about 0.1 to 0.2 eV per atom above measured ones, but those of Pt's alloys with Cr or Fe (CrPt₃, FePt, FePt₃ and Fe₃Pt) lay about as far below.", "r²SCAN can give a metal moments that are too large, or that the real one lacks, and can choose the wrong order."], "values": {"formation_energy_eV_per_atom": -0.263, "energy_above_hull_meV_per_atom": 15, "cohesive_energy_eV_per_atom": 4.32, "band_gap_eV": 0.0, "states_at_fermi_level_per_eV_per_atom": 1.23, "unenhanced_sommerfeld_coefficient_mJ_per_K2_per_mol_of_atoms": 2.89, "density_g_per_cm3": 10.93, "volume_Å3_per_atom": 15.06, "magnetic_order": "antiferromagnetic", "kind_of_order_is_decided_in_this_method": true, "net_moment_μB_per_formula_unit": 0.0, "dimensions_of_bonding": 3, "is_polar": false, "nearest_neighbours_Å": {"Cr–Pd": 2.75, "Pd–Pd": 2.75, "Sc–Pd": 2.76}, "neighbours": {"Sc": "12 Pd (4 at 2.76 and 8 at 2.77 Å) [cuboctahedron]", "Cr": "12 Pd (8 at 2.75 and 4 at 2.76 Å) [cuboctahedron]", "Pd1, Pd2 and Pd3": "12 Pd at 2.76 to 2.80 Å [cuboctahedron]", "Pd4": "8 Pd at 2.76 Å, 2 Sc at 2.76 Å and 2 Cr at 2.76 Å [cuboctahedron]", "Pd5": "10 Pd at 2.75 to 2.80 Å, 1 Cr at 2.75 Å and 1 Sc at 2.77 Å [cuboctahedron]"}, "shortest_distances_of_other_pairs_Å": {"Sc–Cr": 3.91}, "lowest_mixture_of_other_formulas": [{"formula": "ScPd8", "space_group": "I4/mmm", "share_of_atoms": 0.562, "formation_energy_eV_per_atom": -0.417, "structure_is_from": "Alexandria"}, {"formula": "CrPd8", "space_group": "I4/mmm", "share_of_atoms": 0.338, "formation_energy_eV_per_atom": -0.078, "structure_is_from": "OQMD"}, {"formula": "CrPd3", "space_group": "Pm-3m", "share_of_atoms": 0.1, "formation_energy_eV_per_atom": -0.161, "structure_is_from": "the Materials Project"}], "energy_above_that_mixture_meV_per_atom": 15}, "structure": {"cell": {"a": 5.53, "c": 7.882}, "sites": [["Sc", "1a", 0, 0, 0], ["Cr", "1c", 0.5, 0.5, 0], ["Pd", "1b", 0, 0, 0.5], ["Pd", "1d", 0.5, 0.5, 0.5], ["Pd", "2e", 0, 0.5, 0.5], ["Pd", "2f", 0, 0.5, 0], ["Pd", "8r", 0.2512, 0.2512, 0.2474]], "relaxed_in": "r²SCAN", "before_relaxation": {"source": "a calculated one from the Alexandria database", "space_group": "P4/mmm", "cell": {"a": 5.587, "c": 7.92}, "sites": [["Sc", "1a", 0, 0, 0], ["Cr", "1c", 0.5, 0.5, 0], ["Pd", "1b", 0, 0, 0.5], ["Pd", "1d", 0.5, 0.5, 0.5], ["Pd", "2e", 0, 0.5, 0.5], ["Pd", "2f", 0, 0.5, 0], ["Pd", "8r", 0.2519, 0.2519, 0.2467]]}}, "notes_on_the_results": {"notes": ["The formation energy is relative to hcp Sc (ferromagnetic in r²SCAN, unlike the real metal; the moments lower that metal by about 40 meV per Sc atom), antiferromagnetic bcc Cr and fcc Pd (ferromagnetic in r²SCAN, unlike the real metal; the moments lower that metal by about 10 meV per Pd atom)."]}, "run_times": {"relaxation_and_ground_state": ["The learned potential PET-OMat, first guess at the structure, which DFT may not use (16 atoms): 8 s on 4 vCPUs (AMD EPYC).", "r²SCAN single point, 3 runs (16 atoms, spin-polarised): from 19 s (200 k-points, light settings) to 29 s (36 k-points) on 4 vCPUs, summing to 67 s.", "r²SCAN single point, 10 runs (spin-polarised): from 8 s (16 atoms, 250 k-points, light settings) to 1.9 min (32 atoms, 432 k-points) on 16 vCPUs, summing to 8.3 min.", "r²SCAN relaxation (16 atoms, 150 k-points, spin-polarised, 5 steps): 29 s on 16 vCPUs (Intel Xeon).", "r²SCAN single point with band energies (32 atoms, 432 k-points, bands at 69 k-points, spin-polarised): 3.2 min on 16 vCPUs (Intel Xeon).", "Together these used 3.3 vCPU-hours."]}}